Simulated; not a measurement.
{"formula": "EuS", "space_group": "Fm-3m", "property": "plasma frequency and Fermi velocity", "method": {"name": "r²SCAN+rVV10", "program": "The DFT code and BoltzTraP2 26.3.1", "known_error": "In our tests on 28 metals, its plasma frequencies missed the measured ones by 13% in the median and were mostly too high, most of all in the magnets Fe and FeSn, at 1.7 and 2.6 times the measured."}, "notes": ["BoltzTraP2 interpolated the bands from 145 irreducible k-points. The sums over the Fermi surface are at 300 K, without spin–orbit coupling. The plasma frequency is Drude's, unscreened. All electrons are taken to have one mean free path λ, which isn't calculated. Correlations that make electrons heavier are left out.", "These are the figures of the magnetic order that is given, and can change much with that order.", "The remaining notes are on the crystal's structure and ground state.", "r²SCAN can make the volume of a compound of divalent Eu 5% too small."], "caution": "Some of these results are doubtful; see the notes after them.", "structure": {"cell": {"a": 5.835}, "sites": [["Eu", "4a", 0, 0, 0], ["S", "4b", 0.5, 0.5, 0.5]], "relaxed_in": "r²SCAN+rVV10", "starting_structure": "a measured one from the Crystallography Open Database"}, "values": {"plasma_frequency_eV": 1.19, "rms_fermi_velocity_1e5_m_per_s": 1.97, "resistivity_times_mean_free_path_1e-16_ohm_m2": 78.0, "spin_polarisation_of_current_percent": 45}, "measured": ["The measured band gap is 1.64 eV, narrowing to 1.51 eV at 0 K, at an unstated temperature, by optical absorption, taken here to be of the form with space group Fm-3m (quoted by An et al., arXiv:1012.4026, 2010).", "The measured optical gap is 1.64 eV, at an unstated temperature, by optical absorption, taken here to be of the form with space group Fm-3m (quoted by An et al., arXiv:1012.4026, 2010).", "A measured gap includes the effects of vibrations and of spin–orbit coupling, which usually narrow it, and an optical one is lower again by the exciton's binding. Where the gap is indirect, a value that isn't said to be direct or indirect may be the lowest direct gap.", "A measured optical gap includes the effect of vibrations, which usually narrow it, by as much as 1 eV in the widest gaps. The exciton's binding lowers it too, and only some calculations include that. It can lie above a calculated one where the gap is indirect or forbidden, or where it is read from a Tauc plot, which depends on the kind of transition that is assumed."], "ground_state": {"method": "r²SCAN+rVV10", "program": "dft", "energy_above_hull_meV_per_atom": 0, "magnetic_order": "ferromagnetic"}, "notes_on_the_results": {"notes": ["A gap has been measured in this crystal, though the bands that are used here have none. So it may really be no metal, and the results hold only for the calculated state.", "The mean plasma frequency is 1.02 eV for the majority spin and 0.63 eV for the minority spin, which add in squares. In these sums the two spins have 0.32 and 0.03 states per eV and atom, with root-mean-square velocities of 1.76 and 3.40 × 10⁵ m/s. With one relaxation time, the current's spin polarisation is 45%, in favour of the majority spin.", "r²SCAN+rVV10 puts europium's filled 4f states too high, so the real crystal may be a semiconductor, with no Fermi surface.", "The remaining notes are on the crystal's structure and ground state.", "Its volume ends 7% smaller than in the measured structure from which it began, which is beyond the usual error.", "r²SCAN puts europium's filled 4f states too high, which often closes a gap, and then makes its magnetic order unreliable. In that functional the crystal's electrons nearly fill whole bands, so the real one may well be a semiconductor.", "r²SCAN+rVV10 can choose the wrong magnetic order in a metal."]}, "run_times": {"this_property": ["r²SCAN+rVV10 single point with band energies, 3 runs (2 atoms, 16×16×16 k-mesh, spin-polarised): from 10 s (bands at 145 k-points) to 15 s (bands at 320 k-points) on 4 vCPUs (AMD EPYC), summing to 36 s.", "BoltzTraP2, band interpolation and Boltzmann transport, 2 runs (2 atoms, 9 bands): 22 s (56 irreducible k-points) and 25 s (145 irreducible k-points) on 4 vCPUs (Intel Xeon).", "Together these used 5.5 vCPU-minutes."]}}